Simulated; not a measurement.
{"formula": "GdAgS2", "space_group": "P4_12_12", "property": "Mössbauer parameters", "of": {"nucleus": "155Gd"}, "method": {"name": "r²SCAN", "program": "dft", "known_error": "In our tests its isomer shifts missed 17 measured ones by 0.02 mm/s on average, of a range of 0.7."}, "notes": ["The parameters are for atoms at rest. Velocities are for the γ ray of 86.5 keV. The coupling is eQVzz, for the ground level's tabulated quadrupole moment Q of +1270 mb (Stone, IAEA, INDC(NDS)-0833, 2021).", "The isomer shift is against a source in SmPd₃, from the density at the nucleus by a straight line that is fitted to the measured shifts of 17 sites. Thirteen of those sites are in closely related silicides, and none is in an oxide. In our tests on three metals, Vzz was 0.4 to 1.6 times the measured one.", "Spin–orbit coupling is left out, which can move the gradients at and beside Gd. In our tests it moved some heavy elements' by next to nothing, and Bi's in Bi₂Se₃ by over half.", "The gradients are those of the magnetic state, whose order, uneven filling of the orbitals or slight distortion can give a site a gradient or an asymmetry that the structure's symmetry forbids.", "The remaining notes are on the crystal's structure and ground state.", "The gap in r²SCAN is typically 20 to 30% too narrow, by our tests.", "r²SCAN can choose the wrong magnetic order, or give one to a crystal that really has none."], "caution": "The crystal's structure or ground state is in some doubt; see the notes after the results.", "values": {"sites": {"Gd": {"isomer_shift_mm_per_s": 0.53, "quadrupole_coupling_mm_per_s": -1.06, "Vzz_1e21_V_per_m2": -2.4, "asymmetry": 0.5}}}, "structure": {"cell": {"a": 7.705, "c": 12.563}, "sites": [["Ag", "8b", 0.0188, 0.2615, 0.1891], ["Gd", "8b", 0.0012, 0.2502, 0.6275], ["S", "8b", 0.0227, 0.2275, 0.8489], ["S", "8b", 0.0287, 0.2782, 0.4065]], "relaxed_in": "r²SCAN", "starting_structure": "a measured one from the Crystallography Open Database"}, "ground_state": {"method": "r²SCAN", "program": "dft", "energy_above_hull_meV_per_atom": 0, "magnetic_order": "antiferromagnetic"}, "notes_on_the_results": {"notes": ["No hyperfine field is given, since in our tests at Eu and Gd its contact part was 3 to 8 times the whole measured field.", "The remaining notes are on the crystal's structure and ground state.", "The crystal's relaxation began in space group P2_1 with 32 atoms in the primitive cell, and ended within 0.03 Å of the higher symmetry of space group P4_12_12.", "Only estimates put some other structures of this formula higher, so one may still be lower. They rest on stored DFT results in the DFT code's r²SCAN+rVV10, shifted by a fit to the scale of the DFT code's r²SCAN. Only the shift depends on structures that a learned potential relaxed."]}, "run_times": {"this_property": ["r²SCAN single point with electric field gradients (32 atoms, 60 k-points, spin-polarised): 6.5 min on 16 vCPUs (Intel Xeon)."]}}